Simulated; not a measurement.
{"formula": "P2O3", "space_group": "P2_1", "property": "one free layer's structure and bands, and the energy to peel it off the crystal", "of": {"layer": "kind 2 of 2"}, "method": {"name": "r²SCAN+rVV10, with HSE06 for the gap that is marked so", "program": "dft", "known_error": "In our tests its exfoliation energies lay within the wide scatter of measurements for three crystals and 35% under the one measurement for a fourth, the gaps of 11 monolayers were on average a fifth narrower than tunnelling spectra give on a substrate (which itself narrows them), and the ionisation energies of three dichalcogenides were within 0.15 eV of the usual values on a substrate, so that with the narrow gaps their affinities came out 0.4 to 0.6 eV too large, while wide-gap BN's ionisation energy was 1.5 eV too small. Those tests were all without HSE06."}, "notes": ["Energies are for each Å² that the layer has in the crystal.", "X lies along the layer's a, and Y along its b.", "The layer's values leave out spin–orbit coupling.", "The crystal has layers of more than one kind, which stay unlike when they are free, so the energies and the spacing are their means.", "The layer was relaxed with about 14 Å of vacuum between its images, keeping its symmetry, and wasn't tested for distortions or unstable vibrations. Its cell is converged to about 0.3% by its stress, with any steps made between relaxations in fixed cells.", "The space group and the ground state are the bulk crystal's, as are the sizes of the errors in the later notes, though their warnings about the method hold for the layer too.", "The remaining notes are on the crystal's structure and ground state.", "The gap in r²SCAN+rVV10 is typically 20 to 30% too narrow, by our tests."], "caution": "Some of these results are doubtful; see the notes after them.", "structure": {"free_layer": {"layer_group_in_its_standard_setting": "p2_111", "cell": {"a": 4.386, "b": 7.763, "gamma": 90.0}, "columns": ["element", "x", "y", "height_Å"], "atoms": [["P", 0.657, 0.4412, -0.942], ["P", 0.9817, 0.8866, -0.498], ["P", 0.4817, 0.1134, 0.498], ["P", 0.157, 0.5588, 0.942], ["O", 0.5283, 0.2457, -0.785], ["O", 0.3684, 0.5556, -0.445], ["O", 0.6296, 0.9402, -0.216], ["O", 0.1296, 0.0598, 0.216], ["O", 0.8684, 0.4444, 0.445], ["O", 0.0283, 0.7543, 0.785]], "relaxed_in": "r²SCAN+rVV10"}, "bulk_crystal": {"cell": {"a": 7.962, "b": 4.416, "c": 8.155, "beta": 102.82}, "sites": [["P", "2a", 0.0899, 0, 0.1129], ["P", "2a", 0.1214, 0.5478, 0.5689], ["P", "2a", 0.3793, 0.9051, 0.9291], ["P", "2a", 0.4102, 0.432, 0.387], ["O", "2a", 0.0496, 0.8916, 0.556], ["O", "2a", 0.038, 0.2123, 0.9405], ["O", "2a", 0.2367, 0.5827, 0.4232], ["O", "2a", 0.2687, 0.866, 0.0782], ["O", "2a", 0.442, 0.2538, 0.9586], ["O", "2a", 0.4538, 0.2072, 0.5547]], "relaxed_in": "r²SCAN+rVV10", "starting_structure": "a guess, made by putting other elements into another crystal's structure, and relaxing or resizing it with learned potentials"}}, "values": {"exfoliation_energy_meV_per_Å2": 14.8, "exfoliation_energy_meV_per_atom": 52, "exfoliation_energy_without_relaxing_the_layer_meV_per_Å2": 17.8, "layer_band_gap_eV": 3.98, "layer_gap_is_direct": null, "layer_least_direct_gap_eV": 4.01, "layer_least_direct_gap_at": "a point 0.3 of the way from Γ to Y", "layer_band_gap_hse06_eV": 4.93, "layer_ionisation_energy_eV": 6.3, "layer_electron_affinity_eV": 2.32, "layer_magnetic_order": "none", "layer_thickness_between_outermost_nuclei_Å": 1.88, "layer_strain_when_freed_percent": {"least": -2.5, "greatest": -0.7}, "layer_spacing_in_the_crystal_Å": 3.98, "shortest_contact_between_layers_Å": 3.14}, "ground_state": {"method": "r²SCAN+rVV10", "program": "dft", "energy_above_hull_meV_per_atom": 165, "magnetic_order": "none"}, "notes_on_the_results": {"notes": ["The layer's gap comes out indirect, with its valence top at Γ and its conduction bottom at a point 0.5 of the way from Γ to Y, but by under 0.1 eV, too little for the method to settle.", "In HSE06, by the DFT code, at the same positions and without spin–orbit coupling, the layer's gap is 4.93 eV, direct or nearly so. The crystal's gap in HSE06 is 4.16 eV.", "The shortest contact between the crystal's layers is P–O, which may be partly a chemical bond, unlike those in the van der Waals crystals of our tests.", "The remaining notes are on the crystal's structure and ground state.", "The crystal's relaxation moved far from the starting structure."]}, "run_times": {"this_property": ["r²SCAN+rVV10 single point, 5 runs: from 8 s (10 atoms, 15 k-points, cell with vacuum) to 15 s (20 atoms, 60 k-points) on 4 vCPUs (AMD EPYC), summing to 48 s.", "r²SCAN+rVV10 single point, 12 runs (20 atoms, 60 k-points): 6 to 10 s each on 16 vCPUs (AMD EPYC), summing to 1.7 min.", "r²SCAN+rVV10 relaxation in a fixed cell, 9 runs (10 atoms, 15 k-points, cell with vacuum): from 5 s (5 steps) to 12 s (8 steps) on 16 vCPUs (AMD EPYC), summing to 81 s.", "r²SCAN+rVV10 relaxation in a fixed cell, 2 runs (10 atoms, 15 k-points, cell with vacuum): 13 s (5 steps) and 15 s (6 steps) on 4 vCPUs (AMD EPYC).", "r²SCAN+rVV10 single point with band energies, 4 runs (10 atoms, 18 k-points, cell with vacuum): from 6 s (bands at 37 k-points) to 13 s (bands at 56 k-points) on 16 vCPUs (AMD EPYC), summing to 39 s.", "r²SCAN+rVV10 single point with band energies (10 atoms, 18 k-points, bands at 10 k-points, cell with vacuum): 12 s on 4 vCPUs (AMD EPYC).", "HSE06 single point with band energies, 3 runs: from 11 s (10 atoms, 18 k-points, bands at 2 k-points) to 15 s (20 atoms, 30 k-points, bands at 2 k-points) on 16 vCPUs (AMD EPYC), summing to 40 s.", "Together these used 75 vCPU-minutes."]}}